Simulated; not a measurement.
{"formula": "CeGaSn2Cl8", "space_group": "P-1", "property": "magnetic ground state among collinear orders", "method": {"name": "r²SCAN+U (U = 1 eV on Ce)", "program": "dft", "known_error": "On oxides and halides of Ce and uranium we have tested it on only two measured magnets, which are too few to give its error."}, "notes": ["The moments are spins alone, and a site's is that within a sphere whose radius is about 0.4 of its atom's shortest bond.", "The values with spin–orbit coupling rest on a further run, with no atom moved and the spins started along c. All the others leave it out. A small change in Ce's spin doesn't show that the coupling matters little.", "The electrons with a U may settle in several states, and this is the lowest that a search found in this cell. The moment on Ce is the spin alone, without the orbital moment, which opposes the spin and is usually larger.", "In our tests on UO₂, CeO₂ and CeF₃, the gap in r²SCAN+U was about 1 to 3 eV too narrow (against the measured gaps in Chen and Kaltsoyannis, J. Phys. Chem. C 126, 11426, 2022; Lukens et al., Chemical Science, 2023; and Itoh et al., Journal of Luminescence, 2009)."], "caution": "Some of these results are doubtful; see the notes after them.", "structure": {"cell": {"a": 6.255, "b": 6.711, "c": 9.022, "alpha": 88.59, "beta": 87.27, "gamma": 89.61}, "sites": [["Ce", "1a", 0, 0, 0], ["Ga", "1b", 0, 0, 0.5], ["Sn", "2i", 0.4851, 0.5011, 0.2588], ["Cl", "2i", 0.2144, 0.8153, 0.764], ["Cl", "2i", 0.2606, 0.8742, 0.2249], ["Cl", "2i", 0.2555, 0.3391, 0.9596], ["Cl", "2i", 0.2792, 0.343, 0.5545]], "relaxed_in": "r²SCAN+U (U = 1 eV on Ce)", "starting_structure": "a calculated one from the Alexandria database"}, "values": {"magnetic_order": "ferromagnetic", "kind_of_order_is_decided_in_this_method": false, "net_moment_μB_per_formula_unit": 1.0, "magnetisation_T": 0.031, "site_moments_μB": {"Ce": 1.0}, "with_spin_orbit": {"sizes_of_spin_moments_μB": {"Ce": 0.98}, "net_spin_moment_μB_per_formula_unit": 0.99}, "without_it_on_the_same_k_points": {"sizes_of_spin_moments_μB": {"Ce": 1.0}, "net_spin_moment_μB_per_formula_unit": 1.0}}, "ground_state": {"method": "r²SCAN+U", "program": "dft", "energy_above_hull_meV_per_atom": 93}, "notes_on_the_results": {"notes": ["The lowest orders that were compared lie within 1 meV per magnetic atom of each other, so in this method the crystal would order only below about 10 K, if at all, unless other pairs of spins couple more strongly.", "The magnetic order is undecided, since the lowest states are too close to rank with confidence. One of them has opposed spins and no net moment, and the values are for another.", "This is the lowest state found from nine collinear starts. With the full k-points, and relaxed only where that promised a gain, the best other state, in which the share of Ce–Ce pairs that are opposed is all at 6.25 Å, none at 6.71 Å and all at 9.02 Å, lies within 0.1 meV per Ce of it."]}}